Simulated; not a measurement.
{"film": "amorphous In₂O₃", "defect": "one added H", "method": "Plane-wave PAW DFT in VASP 6.6.1, with the potentials In_d, Ga_d_GW, Zn, O and H, at 450 eV, in a periodic amorphous cell of about 72 metal atoms, made self-consistent at the one k-point (¼, ¼, ¼). Each run begins with a rough one in PBEsol, which in a charged cell gives a BRMIX warning, as it starts from neutral atoms. Every run is a single point at a structure that r²SCAN relaxed in our DFT code, in a cell that a learned potential had quenched. A defect's structure is a minimum from a search about one site. It needn't be the lowest there, nor its charge the stable one. The cell has one defect for about 100 O, and a uniform background cancels any charge. Its O are matched to the perfect film's by the least movement, which also names any vacant site, and a distance from the defect is from the nearest of that site and its H. r²SCAN and LAK are meta-GGAs, and HSE06 is a screened hybrid. A quadrupole coupling, as NMR sees it, is C_Q = eQV_zz/h, where V_zz is the largest principal value in size of the electric field gradient at the nucleus, with the atoms at rest and no spin. η is that tensor's asymmetry, from 0 to 1, and near 1 the sign of C_Q means little. Q is 2.85783 for ²H, −25.58 for ¹⁷O, 772 for ¹¹⁵In, 107 for ⁷¹Ga and 122 for ⁶⁷Zn, in mb (Pyykkö, Mol. Phys. 116, 1328, 2018), the last good to 8%. The cores are frozen, so their polarisation is left out. The atoms described are any H, any hydroxyl's O, the nearest metal to any H on metal and, where electrons are trapped, the nearby metal or pair of metals whose spheres gain most s electrons in r²SCAN. Beside an H, those must also match the metals that hold the electrons in our DFT code. If that leaves no O or no metal, the most changed one is added, which is that within 4 Å whose 1s level the defect moves most, up or down. In, Ga and Zn count as bonded to O within 2.65, 2.35 and 2.5 Å, and to H within 2.45, 2.2 and 2.25, and H to O within 1.3.", "film's_making": "The film is modelled by 7 cubic, periodic and stoichiometric cells of 180 atoms, with no surface and no hydrogen of their own. A learned potential cooled each from a melt, at 30 K/ps from 1,900 to 700 K, at no pressure. Most compositions were cooled more slowly, but those like this one then tend to crystallise. 5 more of this film's cells were dropped for beginning to crystallise. r²SCAN relaxed the cells to zero pressure, though a cube keeps a shear stress of about 1 GPa, and aged them: it put a vacancy (neutral, and +2) or a proton at each O, or a hydride beside each metal atom, relaxed, undid that and relaxed again, and kept any form that was over 0.04 eV lower with no O–O or metal–metal bond. A wider search can still find lower ones. A sputtered or ALD film isn't made so, and its structure may differ.", "known_errors": "Against PySCF's r²SCAN with all electrons in 11 small molecules, the gradients at In, Ga and Zn were on average 10 to 12% too small with the usual potentials, and 2 to 4% with semicore ones, which free the next s and p shells. With either they were about 4% too small at O, and 3% too large at H. In four cells of amorphous InGaZnO₄, semicore potentials raised In's by 10%, Ga's by 9% and Zn's by 4%. No value here is corrected for that. In five defects' cells with the usual potentials, a cutoff of 600 eV or four k-points moved an element's in r²SCAN by under 1% on average. No larger cell was tried, and no second code has repeated a film.", "lab_check": "Against seven measured couplings of Zn, Ga and O in crystalline oxides and hydroxides, r²SCAN's median miss was 20%, which misses our bar of 15%, LAK's 20% and HSE06's 18%. r²SCAN's were 20 to 26% too small at three Ga, 43% at the one Zn, and up to 17% too large at three O. With semicore potentials, which we tried afterwards, its median miss was 18%. We found none at In or H, or in a film.", "series": "Quadrupole couplings: added H atoms in amorphous In₂O₃", "cell": {"name": "cell 2, site 110", "atoms_with_no_defect": "In72 O108", "side_Å": 13.55, "film's_density_g/cm³": 6.77}, "charge": "+1", "hydrogen_is": "a hydroxyl", "atoms_within_4_Å_of_the_defect_or_described_below,_by_their_numbers_in_this_cell,_xyz_in_Å": "H 180: 0.00 0.00 0.00; O 165: -0.53 -0.63 0.51; O 119: -0.16 -0.74 -2.34; In 5: -1.60 -1.68 -1.09; In 41: 0.74 -1.06 2.22; O 110: -1.24 2.25 0.66; In 54: -2.37 0.56 1.06; O 87: 1.97 1.27 -1.27; O 173: 2.52 -0.67 1.08; O 105: -2.65 0.40 -1.04; O 123: 0.31 0.94 2.84; In 20: 2.87 -0.60 -0.99; In 15: -1.59 2.50 -1.34; In 66: 1.14 0.77 -3.12; O 156: 1.18 -2.99 1.27; In 51: -0.14 3.05 2.18; O 77: -2.37 -0.14 2.92; O 96: -0.37 2.38 -3.06; O 172: -0.85 -3.72 -1.03; O 121: -3.09 -2.45 0.28; O 116: 2.78 -2.68 -0.89", "nuclei": [{"nucleus": "²H of atom 180", "is": "a hydroxyl's H", "neighbours_(and_how_many_O_each_metal_has)": "nearest O at 0.972 and 2.46 Å; its O has In at 2.18 Å (5 O), In at 2.20 Å (6 O), In at 2.25 Å (5 O)", "C_Q_MHz": {"r²SCAN": 0.282, "LAK": 0.283, "HSE06": 0.284}, "η": {"r²SCAN": 0.05, "LAK": 0.05, "HSE06": 0.05}}, {"nucleus": "¹⁷O of atom 165", "is": "a hydroxyl's O", "neighbours_(and_how_many_O_each_metal_has)": "In at 2.18 Å (5 O), In at 2.20 Å (6 O), In at 2.25 Å (5 O); H at 0.972 Å", "from_the_defect_Å": 0.97, "in_the_perfect_film": "In at 2.04 Å (5 O), In at 2.06 Å (6 O), In at 2.06 Å (5 O)", "moved_from_there_Å": 0.41, "in_the_perfect_film_in_r²SCAN": {"C_Q_MHz": 5.42, "η": 0.35}, "C_Q_MHz": {"r²SCAN": -6.41, "LAK": -6.78, "HSE06": -6.3}, "η": {"r²SCAN": 0.5, "LAK": 0.43, "HSE06": 0.54}}, {"nucleus": "¹¹⁵In of atom 41", "is": "the most changed metal within 4 Å", "neighbours": "O at 2.08, 2.13, 2.15, 2.18 and 2.20 Å; nearest metal In at 3.25 Å", "from_the_defect_Å": 2.57, "in_the_perfect_film": "O at 2.04, 2.11, 2.15, 2.16 and 2.21 Å; nearest metal In at 3.31 Å", "moved_from_there_Å": 0.18, "in_the_perfect_film_in_r²SCAN": {"C_Q_MHz": -75, "η": 0.65}, "C_Q_MHz": {"r²SCAN": 277, "LAK": 275, "HSE06": 295}, "η": {"r²SCAN": 0.35, "LAK": 0.34, "HSE06": 0.35}}], "other_atoms_within_4_Å": {"columns": "the atom (and its neighbours), its distance from the defect in Å, C_Q in MHz in the perfect film in r²SCAN, the same here in r²SCAN, LAK and HSE06, and η here in r²SCAN", "rows": ["O 119 (In3) 2.46 4.60 4.70 4.27 5.05 0.65", "In 5 (6 O) 2.57 202 -137 -137 -148 0.98", "O 110 (In3) 2.65 4.73 4.96 4.48 5.28 0.69", "In 54 (5 O) 2.65 268 -339 -337 -361 0.13", "O 87 (In3) 2.67 5.04 4.56 4.12 4.87 0.71", "O 173 (In4) 2.83 -2.33 -2.89 -2.75 -3.02 0.15", "O 105 (In4) 2.88 1.09 -1.22 -1.09 -1.36 0.40", "O 123 (In4) 3.01 -2.58 -3.20 -3.02 -3.34 0.15", "In 20 (5 O) 3.10 204 185 184 194 0.49", "In 15 (5 O) 3.25 -119 -115 -113 -124 0.88", "In 66 (6 O) 3.41 -271 192 191 203 0.85", "O 156 (In4) 3.46 2.01 -1.87 1.74 1.94 0.98", "In 51 (6 O) 3.75 -260 -237 -235 -249 0.71", "O 77 (In3, was In4) 3.76 2.00 4.80 4.42 5.06 0.72", "O 96 (In4) 3.89 1.56 -1.94 -1.75 -2.10 0.85", "O 172 (In3) 3.95 -3.01 -2.91 -2.69 -3.11 0.97", "O 121 (In3) 3.95 5.60 5.24 4.73 5.62 0.67", "O 116 (In4) 3.96 2.49 2.47 2.21 2.73 0.49"]}, "run_times": ["r²SCAN ground state, with core levels and field gradients, in VASP, 2 runs (180 to 181 atoms): 407 to 587 s each on 16 vCPUs (AMD EPYC, Intel Xeon).", "LAK ground state, with core levels and field gradients, in VASP (181 atoms): 1,012 s on 16 vCPUs (AMD EPYC).", "HSE06 ground state, with core levels and field gradients, in VASP (181 atoms): 3,848 s on 16 vCPUs (AMD EPYC)."]}